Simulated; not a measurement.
{"formula": "EuMgNiH4", "space_group": "P2_13", "property": "magnetic ground state among collinear orders", "method": {"name": "r²SCAN", "program": "dft", "known_error": "On compounds whose moments are Eu's in our tests, it told rightly whether a magnet has a net moment or is an antiferromagnet in 40 of 65, gave a net moment to 25 of the 51 antiferromagnets, and gave moments to all 6 that have no magnetic order. Its competing phases and elements may have used one too. Put on one zero, their energies agreed within 0.13 meV per atom in nine of ten, but about one magnetic run in fifty ended in another state."}, "notes": ["The moments are spins alone, and a site's is that within a sphere whose radius is about 0.4 of its atom's shortest bond.", "r²SCAN can make the volume of a compound of divalent Eu 5% too small.", "r²SCAN puts europium's filled 4f states too high, so the real gap may be much wider than r²SCAN's."], "caution": "Some of these results are doubtful; see the notes after them.", "structure": {"cell": {"a": 6.781}, "sites": [["Eu", "4a", 0.3454, 0.3454, 0.3454], ["Mg", "4a", 0.6535, 0.6535, 0.6535], ["Ni", "4a", 0.0577, 0.0577, 0.0577], ["H", "4a", 0.9224, 0.9224, 0.9224], ["H", "12b", 0.0475, 0.5751, 0.2346]], "relaxed_in": "r²SCAN", "starting_structure": "a measured one from the Crystallography Open Database"}, "values": {"magnetic_order": "ferromagnetic", "kind_of_order_is_decided_in_this_method": true, "net_moment_μB_per_formula_unit": 7.0, "magnetisation_T": 1.05, "site_moments_μB": {"Eu": 6.7, "Ni": -0.04}, "list_of_orders": [{"order": "parallel spins", "energy_meV_per_magnetic_atom": 0}, {"order": "spins opposed in 1/3 of the Eu–Eu pairs at 4.19 Å and 2/3 at 5.93 Å", "energy_meV_per_magnetic_atom": 5.8}, {"order": "spins opposed in half of the Eu–Eu pairs at 4.19 Å and half at 5.93 Å", "energy_meV_per_magnetic_atom": 6.9}, {"order": "spins opposed in 2/3 of the Eu–Eu pairs at 4.19 Å and 1/3 at 5.93 Å", "energy_meV_per_magnetic_atom": 7.5}]}, "ground_state": {"method": "r²SCAN", "program": "dft", "energy_above_hull_meV_per_atom": 0}, "notes_on_the_results": {"notes": ["By their coarse meshes of k-points, the list's energies can be several meV off.", "This is the lowest state found from seven collinear starts. The list's distances and energies, per Eu, are from rougher runs with fewer k-points, on the structure relaxed from parallel spins. With the full k-points, and relaxed only where that promised a gain, the best other state lies 5.8 meV per Eu higher. The list leaves out further states, from +7.8 up."]}}